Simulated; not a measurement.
{"series": "CCHCHCHCCH2CH2CO*, on the clean faces of conductors", "what_changes": "the face", "about": "These values are gathered from the members' own records, and the series may have further members that aren't given here. A pair of members is compared in the methods that have both. The methods disagree on it if two put it in opposite orders, each by more than any stated margin, and it's otherwise too close to tell if one is within that margin. Signs are counted likewise. A percentage is null where the mean size is within the margin. Agreement between methods doesn't show that they're right.", "quantities": [{"quantity": "the energy of 8 CH4(g) + H2O(g) → CCHCHCHCCH2CH2CO* + 13.5 H2(g), in eV", "methods_and_checks": ["Plane-wave PAW DFT. rev-vdW-DF2 made the structures and vibrations, from starts that learned potentials proposed, and r²SCAN+rVV10, optB88-vdW and RPBE are single points on those structures. optB88-vdW is close kin to rev-vdW-DF2, so their agreement shows little, and RPBE has no dispersion, so it binds large fragments too weakly. A star marks what is adsorbed. Each fragment is alone in its cell on a clean face, where a film that grows is crowded and rough. Energies are electronic, with no zero-point energy unless they say so. Against 9 binding energies of H, O and small molecules on Ru, Rh and Ir, derived from measurements, the mean absolute error was 0.33 eV (29% of the mean size) in rev-vdW-DF2, 0.49 (43%) in r²SCAN+rVV10, 0.33 (29%) in optB88-vdW and 0.29 (25%) in RPBE. In rev-vdW-DF2, all of them were too strong. RPBE's error is mostly that of NH₃ and two alkanes, which it binds too weakly or not at all. In rev-vdW-DF2, 7 differences between them of over 0.2 eV (0.61 on average) were 25% off, and 100% had the right sign. So rev-vdW-DF2 missed our pass mark (0.2 eV and 25%, with differences under 50% off and 85% right in sign). Trends between faces are barely tested. No measured case had a halogen, a precursor or a large ligand, or was on Mo or a compound."], "members": [{"member": "Rh(111)", "rev-vdW-DF2": 6.89, "r²SCAN+rVV10": 7.58, "optB88-vdW": 6.98, "RPBE": 10.17}, {"member": "Rh(211)", "rev-vdW-DF2": 6.76, "r²SCAN+rVV10": 7.49, "optB88-vdW": 6.9, "RPBE": 9.94}], "agreement": {"margin": 0.05, "all methods but RPBE": {"on_each_member's_sign": {"agree": 2, "disagree": 0}, "on_each_pair's_order": {"agree": 1, "disagree": 0}}, "all methods": {"on_each_member's_sign": {"agree": 2, "disagree": 0}, "on_each_pair's_order": {"agree": 1, "disagree": 0}}, "r²SCAN+rVV10 against rev-vdW-DF2": {"on_each_member's_sign": {"agree": 2, "disagree": 0}, "on_each_pair's_order": {"agree": 1, "disagree": 0}, "mean_difference": 0.71, "mean_absolute_difference_as_percent_of_the_mean_size": 10.4, "mean_absolute_difference_in_changes_between_members_as_percent_of_their_mean_size": 30.8}, "optB88-vdW against rev-vdW-DF2": {"on_each_member's_sign": {"agree": 2, "disagree": 0}, "on_each_pair's_order": {"agree": 1, "disagree": 0}, "mean_difference": 0.115, "mean_absolute_difference_as_percent_of_the_mean_size": 1.7, "mean_absolute_difference_in_changes_between_members_as_percent_of_their_mean_size": 38.5}, "RPBE against rev-vdW-DF2": {"on_each_member's_sign": {"agree": 2, "disagree": 0}, "on_each_pair's_order": {"agree": 1, "disagree": 0}, "mean_difference": 3.23, "mean_absolute_difference_as_percent_of_the_mean_size": 47.3, "mean_absolute_difference_in_changes_between_members_as_percent_of_their_mean_size": 76.9}}}]}